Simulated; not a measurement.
{"formula": "UO2(H2AsO4)2·H2O", "space_group": "C2/c", "property": "infrared spectrum", "method": {"name": "r²SCAN+rVV10, from the harmonic vibrations at Γ and the Born charges, with the response to a field in r²SCAN", "program": "dft", "known_error": "In our tests of r²SCAN on 200 measured infrared and Raman lines of 41 crystals, half of the frequencies were within 1.6% and nine in ten within 7%, soft ones worst, but no intensity was compared with a measurement."}, "notes": ["By symmetry, the optical modes are 29Ag + 31Bg, seen in Raman spectra alone; and 28Au + 29Bu, seen in infrared spectra alone.", "Only a few kinds of bond are examined in naming a mode's motion, so it may also stretch others.", "The lines are at their harmonic, transverse frequencies. Stability away from Γ wasn't calculated. Intensities are areas, averaged over directions and for a mole of the formula as it's written. A relative one has the largest as 100, and is null where symmetry forbids the line. Brackets give the direction of the field that is absorbed. Only the main shares of the kinetic energy are given.", "In our test on UO₂F₂, two programs' U–O stretches differed by 5 to 7%.", "Harmonic stretches of bonds to H lie several per cent above the real ones.", "The values leave out spin–orbit coupling.", "The remaining notes are on the crystal's structure and ground state.", "Where empty 5f levels set the gap, that in r²SCAN+rVV10 can be far narrower than a hybrid functional's, and we haven't tested it against measurement.", "With spin–orbit coupling a gap in r²SCAN+rVV10 is usually too narrow, so it needn't be nearer the real one than the gap without."], "caution": "Some of these results are doubtful; see the notes after them.", "values": {"infrared_active_lines": 57, "strongest_line_cm-1": 2972, "its_intensity_km_per_mol": 6683, "total_intensity_km_per_mol": 22254, "highest_polar_longitudinal_frequency_cm-1": 3758, "lines": [{"frequency_cm-1": 64, "symmetry": "Bu (⊥ b)", "relative_intensity": 3, "raman_active": false, "kinetic_energy": "O 65%, As 17%, H 16%"}, {"frequency_cm-1": 67, "symmetry": "Bg", "relative_intensity": null, "raman_active": true, "kinetic_energy": "U 58%, O 23%, As 16%"}, {"frequency_cm-1": 69, "symmetry": "Ag", "relative_intensity": null, "raman_active": true, "kinetic_energy": "U 70%, O 20%"}, {"frequency_cm-1": 75, "symmetry": "Bg", "relative_intensity": null, "raman_active": true, "kinetic_energy": "U 69%, O 24%"}, {"frequency_cm-1": 85, "symmetry": "Ag", "relative_intensity": null, "raman_active": true, "kinetic_energy": "As 57%, O 41%"}, {"frequency_cm-1": 90, "symmetry": "Bg", "relative_intensity": null, "raman_active": true, "kinetic_energy": "O 69%, As 20%"}, {"frequency_cm-1": 94, "symmetry": "Bu (⊥ b)", "relative_intensity": 0, "raman_active": false, "kinetic_energy": "U 37%, O 32%, As 29%"}, {"frequency_cm-1": 99, "symmetry": "Au (∥ b)", "relative_intensity": 0, "raman_active": false, "kinetic_energy": "O 68%, As 29%"}, {"frequency_cm-1": 104, "symmetry": "Bg", "relative_intensity": null, "raman_active": true, "kinetic_energy": "O 70%"}, {"frequency_cm-1": 116, "symmetry": "Bu (⊥ b)", "relative_intensity": 2, "raman_active": false, "kinetic_energy": "O 59%, U 22%, As 17%"}, {"frequency_cm-1": 118, "symmetry": "Ag", "relative_intensity": null, "raman_active": true, "kinetic_energy": "O 71%, As 19%"}, {"frequency_cm-1": 121, "symmetry": "Bg", "relative_intensity": null, "raman_active": true, "kinetic_energy": "O 68%, As 20%"}, {"frequency_cm-1": 122, "symmetry": "Au (∥ b)", "relative_intensity": 0, "raman_active": false, "kinetic_energy": "O 43%, As 27%, U 26%"}, {"frequency_cm-1": 129, "symmetry": "Ag", "relative_intensity": null, "raman_active": true, "kinetic_energy": "O 63%, As 30%"}, {"frequency_cm-1": 133, "symmetry": "Bu (⊥ b)", "relative_intensity": 0, "raman_active": false, "kinetic_energy": "O 76%"}, {"frequency_cm-1": 137, "symmetry": "Au (∥ b)", "relative_intensity": 0, "raman_active": false, "kinetic_energy": "O 53%, As 38%"}, {"frequency_cm-1": 139, "symmetry": "Bg", "relative_intensity": null, "raman_active": true, "kinetic_energy": "As 56%, O 42%"}, {"frequency_cm-1": 146, "symmetry": "Ag", "relative_intensity": null, "raman_active": true, "kinetic_energy": "O 47%, As 45%"}, {"frequency_cm-1": 159, "symmetry": "Bu (⊥ b)", "relative_intensity": 0, "raman_active": false, "kinetic_energy": "O 87%"}, {"frequency_cm-1": 164, "symmetry": "Bu (⊥ b)", "relative_intensity": 0, "raman_active": false, "kinetic_energy": "O 59%, H 18%"}, {"frequency_cm-1": 168, "symmetry": "Au (∥ b)", "relative_intensity": 0, "raman_active": false, "kinetic_energy": "O 74%, As 24%"}, {"frequency_cm-1": 169, "symmetry": "Bg", "relative_intensity": null, "raman_active": true, "kinetic_energy": "O 66%, As 19%"}, {"frequency_cm-1": 172, "symmetry": "Bu (⊥ b)", "relative_intensity": 3, "raman_active": false, "kinetic_energy": "O 67%, H 24%", "motion": "shifts H₂O groups"}, {"frequency_cm-1": 174, "symmetry": "Bg", "relative_intensity": null, "raman_active": true, "kinetic_energy": "O 70%, As 18%"}, {"frequency_cm-1": 181, "symmetry": "Ag", "relative_intensity": null, "raman_active": true, "kinetic_energy": "O 96%"}, {"frequency_cm-1": 182, "symmetry": "Au (∥ b)", "relative_intensity": 0, "raman_active": false, "kinetic_energy": "O 75%, As 18%"}, {"frequency_cm-1": 187, "symmetry": "Bg", "relative_intensity": null, "raman_active": true, "kinetic_energy": "O 83%"}, {"frequency_cm-1": 202, "symmetry": "Bu (⊥ b)", "relative_intensity": 1, "raman_active": false, "kinetic_energy": "O 77%"}, {"frequency_cm-1": 206, "symmetry": "Bg", "relative_intensity": null, "raman_active": true, "kinetic_energy": "O 84%"}, {"frequency_cm-1": 215, "symmetry": "Ag", "relative_intensity": null, "raman_active": true, "kinetic_energy": "O 89%", "motion": "shifts OH groups"}, {"frequency_cm-1": 217, "symmetry": "Bu (⊥ b)", "relative_intensity": 0, "raman_active": false, "kinetic_energy": "O 74%, H 22%"}, {"frequency_cm-1": 221, "symmetry": "Au (∥ b)", "relative_intensity": 0, "raman_active": false, "kinetic_energy": "O 92%"}, {"frequency_cm-1": 223, "symmetry": "Ag", "relative_intensity": null, "raman_active": true, "kinetic_energy": "O 82%", "motion": "shifts OH groups"}, {"frequency_cm-1": 224, "symmetry": "Au (∥ b)", "relative_intensity": 0, "raman_active": false, "kinetic_energy": "O 88%", "motion": "shifts OH groups"}, {"frequency_cm-1": 225, "symmetry": "Bg", "relative_intensity": null, "raman_active": true, "kinetic_energy": "O 74%"}, {"frequency_cm-1": 232, "symmetry": "Au (∥ b)", "relative_intensity": 3, "raman_active": false, "kinetic_energy": "O 78%, U 17%"}, {"frequency_cm-1": 245, "symmetry": "Bu (⊥ b)", "relative_intensity": 2, "raman_active": false, "kinetic_energy": "O 90%"}, {"frequency_cm-1": 245, "symmetry": "Bg", "relative_intensity": null, "raman_active": true, "kinetic_energy": "O 74%"}, {"frequency_cm-1": 249, "symmetry": "Ag", "relative_intensity": null, "raman_active": true, "kinetic_energy": "O 88%"}, {"frequency_cm-1": 256, "symmetry": "Bu (⊥ b)", "relative_intensity": 5, "raman_active": false, "kinetic_energy": "O 85%"}, {"frequency_cm-1": 258, "symmetry": "Bg", "relative_intensity": null, "raman_active": true, "kinetic_energy": "O 70%, H 21%"}, {"frequency_cm-1": 278, "symmetry": "Bu (⊥ b)", "relative_intensity": 4, "raman_active": false, "kinetic_energy": "O 77%"}, {"frequency_cm-1": 286, "symmetry": "Au (∥ b)", "relative_intensity": 0, "raman_active": false, "kinetic_energy": "O 72%, H 20%"}, {"frequency_cm-1": 292, "symmetry": "Ag", "relative_intensity": null, "raman_active": true, "kinetic_energy": "O 87%", "motion": "shifts OH groups"}, {"frequency_cm-1": 297, "symmetry": "Bg", "relative_intensity": null, "raman_active": true, "kinetic_energy": "O 81%, H 16%"}, {"frequency_cm-1": 308, "symmetry": "Au (∥ b)", "relative_intensity": 1, "raman_active": false, "kinetic_energy": "O 65%, As 19%, H 15%"}, {"frequency_cm-1": 325, "symmetry": "Ag", "relative_intensity": null, "raman_active": true, "kinetic_energy": "H 48%, O 46%"}, {"frequency_cm-1": 326, "symmetry": "Bu (⊥ b)", "relative_intensity": 2, "raman_active": false, "kinetic_energy": "O 63%, H 26%"}, {"frequency_cm-1": 334, "symmetry": "Au (∥ b)", "relative_intensity": 3, "raman_active": false, "kinetic_energy": "O 72%"}, {"frequency_cm-1": 350, "symmetry": "Bg", "relative_intensity": null, "raman_active": true, "kinetic_energy": "O 66%, H 17%, As 15%"}, {"frequency_cm-1": 354, "symmetry": "Bu (⊥ b)", "relative_intensity": 4, "raman_active": false, "kinetic_energy": "O 78%, As 17%"}, {"frequency_cm-1": 361, "symmetry": "Au (∥ b)", "relative_intensity": 0, "raman_active": false, "kinetic_energy": "O 89%"}, {"frequency_cm-1": 362, "symmetry": "Ag", "relative_intensity": null, "raman_active": true, "kinetic_energy": "O 83%"}, {"frequency_cm-1": 368, "symmetry": "Bg", "relative_intensity": null, "raman_active": true, "kinetic_energy": "O 92%"}, {"frequency_cm-1": 374, "symmetry": "Ag", "relative_intensity": null, "raman_active": true, "kinetic_energy": "O 85%", "motion": "shifts H₂O groups"}, {"frequency_cm-1": 381, "symmetry": "Au (∥ b)", "relative_intensity": 0, "raman_active": false, "kinetic_energy": "O 80%"}, {"frequency_cm-1": 384, "symmetry": "Bg", "relative_intensity": null, "raman_active": true, "kinetic_energy": "O 74%, As 16%"}, {"frequency_cm-1": 390, "symmetry": "Bu (⊥ b)", "relative_intensity": 0, "raman_active": false, "kinetic_energy": "O 83%"}, {"frequency_cm-1": 396, "symmetry": "Ag", "relative_intensity": null, "raman_active": true, "kinetic_energy": "O 65%, H 29%"}, {"frequency_cm-1": 400, "symmetry": "Au (∥ b)", "relative_intensity": 0, "raman_active": false, "kinetic_energy": "O 55%, H 35%"}, {"frequency_cm-1": 402, "symmetry": "Bu (⊥ b)", "relative_intensity": 11, "raman_active": false, "kinetic_energy": "O 81%"}, {"frequency_cm-1": 415, "symmetry": "Ag", "relative_intensity": null, "raman_active": true, "kinetic_energy": "O 75%, As 18%"}, {"frequency_cm-1": 421, "symmetry": "Ag", "relative_intensity": null, "raman_active": true, "kinetic_energy": "O 87%"}, {"frequency_cm-1": 438, "symmetry": "Bg", "relative_intensity": null, "raman_active": true, "kinetic_energy": "O 88%"}, {"frequency_cm-1": 462, "symmetry": "Au (∥ b)", "relative_intensity": 0, "raman_active": false, "kinetic_energy": "O 89%"}, {"frequency_cm-1": 492, "symmetry": "Bu (⊥ b)", "relative_intensity": 4, "raman_active": false, "kinetic_energy": "H 74%, O 25%", "motion": "turns H₂O groups"}, {"frequency_cm-1": 496, "symmetry": "Bg", "relative_intensity": null, "raman_active": true, "kinetic_energy": "H 72%, O 27%", "motion": "turns H₂O groups"}, {"frequency_cm-1": 656, "symmetry": "Au (∥ b)", "relative_intensity": 1, "raman_active": false, "kinetic_energy": "H 90%", "motion": "turns OH groups"}, {"frequency_cm-1": 683, "symmetry": "Bu (⊥ b)", "relative_intensity": 3, "raman_active": false, "kinetic_energy": "H 91%", "motion": "turns OH groups"}, {"frequency_cm-1": 706, "symmetry": "Bg", "relative_intensity": null, "raman_active": true, "kinetic_energy": "H 78%, O 17%", "motion": "turns OH groups"}, {"frequency_cm-1": 722, "symmetry": "Ag", "relative_intensity": null, "raman_active": true, "kinetic_energy": "H 88%", "motion": "turns OH groups"}, {"frequency_cm-1": 760, "symmetry": "Au (∥ b)", "relative_intensity": 0, "raman_active": false, "kinetic_energy": "O 82%", "motion": "shifts OH groups"}, {"frequency_cm-1": 766, "symmetry": "Bg", "relative_intensity": null, "raman_active": true, "kinetic_energy": "O 78%, H 17%", "motion": "shifts OH groups"}, {"frequency_cm-1": 770, "symmetry": "Bu (⊥ b)", "relative_intensity": 0, "raman_active": false, "kinetic_energy": "O 65%, H 18%, As 17%", "motion": "shifts OH groups"}, {"frequency_cm-1": 780, "symmetry": "Ag", "relative_intensity": null, "raman_active": true, "kinetic_energy": "O 64%, H 21%", "motion": "stretches As–O"}, {"frequency_cm-1": 786, "symmetry": "Au (∥ b)", "relative_intensity": 0, "raman_active": false, "kinetic_energy": "O 80%, As 15%", "motion": "stretches As–O"}, {"frequency_cm-1": 786, "symmetry": "Bu (⊥ b)", "relative_intensity": 0, "raman_active": false, "kinetic_energy": "O 66%, H 30%", "motion": "stretches As–O"}, {"frequency_cm-1": 787, "symmetry": "Ag", "relative_intensity": null, "raman_active": true, "kinetic_energy": "O 66%, H 25%", "motion": "stretches As–O"}, {"frequency_cm-1": 790, "symmetry": "Bg", "relative_intensity": null, "raman_active": true, "kinetic_energy": "O 68%, H 18%", "motion": "stretches As–O"}, {"frequency_cm-1": 796, "symmetry": "Ag", "relative_intensity": null, "raman_active": true, "kinetic_energy": "O 77%, As 16%", "motion": "stretches As–O"}, {"frequency_cm-1": 800, "symmetry": "Bu (⊥ b)", "relative_intensity": 10, "raman_active": false, "kinetic_energy": "O 74%, As 22%", "motion": "stretches As–O"}, {"frequency_cm-1": 811, "symmetry": "Ag", "relative_intensity": null, "raman_active": true, "kinetic_energy": "O 88%", "motion": "stretches As–O"}, {"frequency_cm-1": 812, "symmetry": "Au (∥ b)", "relative_intensity": 0, "raman_active": false, "kinetic_energy": "O 64%, H 23%", "motion": "stretches As–O"}, {"frequency_cm-1": 820, "symmetry": "Bg", "relative_intensity": null, "raman_active": true, "kinetic_energy": "O 62%, H 22%, As 15%", "motion": "stretches As–O"}, {"frequency_cm-1": 821, "symmetry": "Bu (⊥ b)", "relative_intensity": 2, "raman_active": false, "kinetic_energy": "O 85%", "motion": "stretches As–O"}, {"frequency_cm-1": 836, "symmetry": "Bg", "relative_intensity": null, "raman_active": true, "kinetic_energy": "H 48%, O 42%"}, {"frequency_cm-1": 840, "symmetry": "Au (∥ b)", "relative_intensity": 0, "raman_active": false, "kinetic_energy": "H 52%, O 45%"}, {"frequency_cm-1": 846, "symmetry": "Au (∥ b)", "relative_intensity": 15, "raman_active": false, "kinetic_energy": "O 74%", "motion": "stretches As–O"}, {"frequency_cm-1": 848, "symmetry": "Bu (⊥ b)", "relative_intensity": 20, "raman_active": false, "kinetic_energy": "H 47%, O 45%", "motion": "stretches As–O"}, {"frequency_cm-1": 851, "symmetry": "Ag", "relative_intensity": null, "raman_active": true, "kinetic_energy": "O 51%, H 44%"}, {"frequency_cm-1": 866, "symmetry": "Bg", "relative_intensity": null, "raman_active": true, "kinetic_energy": "O 79%", "motion": "stretches As–O"}, {"frequency_cm-1": 881, "symmetry": "Ag", "relative_intensity": null, "raman_active": true, "kinetic_energy": "O 85%", "motion": "stretches As–O and U–O"}, {"frequency_cm-1": 910, "symmetry": "Au (∥ b)", "relative_intensity": 0, "raman_active": false, "kinetic_energy": "O 86%", "motion": "stretches As–O"}, {"frequency_cm-1": 915, "symmetry": "Bu (⊥ b)", "relative_intensity": 10, "raman_active": false, "kinetic_energy": "O 85%", "motion": "stretches U–O"}, {"frequency_cm-1": 946, "symmetry": "Bg", "relative_intensity": null, "raman_active": true, "kinetic_energy": "O 77%", "motion": "stretches U–O"}, {"frequency_cm-1": 1188, "symmetry": "Ag", "relative_intensity": null, "raman_active": true, "kinetic_energy": "H 94%", "motion": "turns OH groups"}, {"frequency_cm-1": 1192, "symmetry": "Au (∥ b)", "relative_intensity": 3, "raman_active": false, "kinetic_energy": "H 95%", "motion": "turns OH groups"}, {"frequency_cm-1": 1197, "symmetry": "Bu (⊥ b)", "relative_intensity": 3, "raman_active": false, "kinetic_energy": "H 93%", "motion": "turns OH groups"}, {"frequency_cm-1": 1198, "symmetry": "Bg", "relative_intensity": null, "raman_active": true, "kinetic_energy": "H 94%", "motion": "turns OH groups"}, {"frequency_cm-1": 1231, "symmetry": "Bg", "relative_intensity": null, "raman_active": true, "kinetic_energy": "H 94%", "motion": "turns OH groups"}, {"frequency_cm-1": 1235, "symmetry": "Ag", "relative_intensity": null, "raman_active": true, "kinetic_energy": "H 95%", "motion": "turns OH groups"}, {"frequency_cm-1": 1235, "symmetry": "Bu (⊥ b)", "relative_intensity": 0, "raman_active": false, "kinetic_energy": "H 95%", "motion": "turns OH groups"}, {"frequency_cm-1": 1236, "symmetry": "Au (∥ b)", "relative_intensity": 0, "raman_active": false, "kinetic_energy": "H 94%", "motion": "turns OH groups"}, {"frequency_cm-1": 1561, "symmetry": "Ag", "relative_intensity": null, "raman_active": true, "kinetic_energy": "H 91%", "motion": "bends H₂O groups"}, {"frequency_cm-1": 1562, "symmetry": "Au (∥ b)", "relative_intensity": 3, "raman_active": false, "kinetic_energy": "H 92%", "motion": "bends H₂O groups"}, {"frequency_cm-1": 2972, "symmetry": "Bu (⊥ b)", "relative_intensity": 100, "raman_active": false, "kinetic_energy": "H 93%", "motion": "stretches O–H"}, {"frequency_cm-1": 2976, "symmetry": "Ag", "relative_intensity": null, "raman_active": true, "kinetic_energy": "H 93%", "motion": "stretches O–H"}, {"frequency_cm-1": 3009, "symmetry": "Au (∥ b)", "relative_intensity": 0, "raman_active": false, "kinetic_energy": "H 93%", "motion": "stretches O–H"}, {"frequency_cm-1": 3014, "symmetry": "Bg", "relative_intensity": null, "raman_active": true, "kinetic_energy": "H 93%", "motion": "stretches O–H"}, {"frequency_cm-1": 3084, "symmetry": "Bu (⊥ b)", "relative_intensity": 80, "raman_active": false, "kinetic_energy": "H 93%", "motion": "stretches O–H"}, {"frequency_cm-1": 3089, "symmetry": "Ag", "relative_intensity": null, "raman_active": true, "kinetic_energy": "H 93%", "motion": "stretches O–H"}, {"frequency_cm-1": 3141, "symmetry": "Bg", "relative_intensity": null, "raman_active": true, "kinetic_energy": "H 93%", "motion": "stretches O–H"}, {"frequency_cm-1": 3145, "symmetry": "Au (∥ b)", "relative_intensity": 5, "raman_active": false, "kinetic_energy": "H 93%", "motion": "stretches O–H"}, {"frequency_cm-1": 3664, "symmetry": "Ag", "relative_intensity": null, "raman_active": true, "kinetic_energy": "H 96%", "motion": "stretches O–H symmetrically"}, {"frequency_cm-1": 3670, "symmetry": "Au (∥ b)", "relative_intensity": 8, "raman_active": false, "kinetic_energy": "H 96%", "motion": "stretches O–H symmetrically"}, {"frequency_cm-1": 3747, "symmetry": "Bu (⊥ b)", "relative_intensity": 12, "raman_active": false, "kinetic_energy": "H 92%", "motion": "stretches O–H antisymmetrically"}, {"frequency_cm-1": 3747, "symmetry": "Bg", "relative_intensity": null, "raman_active": true, "kinetic_energy": "H 92%", "motion": "stretches O–H antisymmetrically"}]}, "structure": {"cell": {"a": 13.091, "b": 8.765, "c": 8.896, "beta": 125.12}, "sites": [["U", "4e", 0, 0.1519, 0.25], ["H", "8f", 0.028, 0.1883, 0.6917], ["H", "8f", 0.0986, 0.399, 0.0815], ["H", "8f", 0.2432, 0.1081, 0.2207], ["As", "8f", 0.1861, 0.4935, 0.94], ["O", "4e", 0, 0.8758, 0.25], ["O", "8f", 0.0541, 0.1546, 0.4853], ["O", "8f", 0.0726, 0.4122, 0.9526], ["O", "8f", 0.1243, 0.364, 0.2859], ["O", "8f", 0.1998, 0.0536, 0.3488], ["O", "8f", 0.2297, 0.3515, 0.8566]], "relaxed_in": "r²SCAN+rVV10", "starting_structure": "a calculated one from the Materials Project"}, "ground_state": {"method": "r²SCAN+rVV10", "program": "dft", "energy_above_hull_meV_per_atom": 0, "magnetic_order": "none"}, "notes_on_the_results": {"notes": ["The second strongest line, at 3084 cm⁻¹, is 80% as strong as the strongest, so a small error could make them change places.", "The Born charges, as means over directions and each element's atoms, are 5.24 for U, 0.71 for H, 3.58 for As and −1.51 for O. A line's dipole needn't follow from the mean Born charges, since their principal values run from 0.22 to 1.78 for H and from −2.99 to −0.64 for O.", "The polar mode at 64 cm⁻¹ is so soft that a small error in the forces would move it far."]}, "run_times": {"this_property": ["r²SCAN+rVV10 finite-difference Γ-point phonons with their ground state (40 atoms, 36 k-points): 64 min on 16 vCPUs (Intel Xeon).", "r²SCAN DFPT permittivity and Born charges with their ground state (40 atoms, 36 k-points, 4×4×4 k-mesh for the field's response in a reduced basis): 7.8 min on 16 vCPUs (Intel Xeon).", "Together these used 19 vCPU-hours."]}}